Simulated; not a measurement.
{"formula": "C30H28B2N2O4", "space_group": "P-1", "property": "orbital make-up of the electronic states", "method": {"name": "r²SCAN+rVV10, with Löwdin's projections of the states", "program": "our DFT code", "known_error": "In our tests on 61 crystals, our DFT code and VASP agreed within 0.05 eV on a centre and 1 point on a share nine times in ten, but another choice of orbitals often changes a share by 10 to 60% of itself, and typically moves a centre by 0.1 eV, or by 0.3 for an early metal's d and 0.7 for a metal's p."}, "notes": ["Our DFT code projects the states on free atoms' orbitals, made orthogonal by Löwdin's method, and our own script averages over energy, so counts and shares are approximate.", "A shell's centre is the mean energy of the middle 80% of its filled states, over all its element's atoms, and its marks are the means around their 10% and 90% points. Its count includes its share of the bonds, so a formally empty shell has one too.", "Energies are from the valence-band top, and states are counted down to −12 eV. A shell may have gaps between its marks, so its centre is a mean and needn't be a level. Weight in a distant band can pull a mark far out, and the centre too.", "The shares of the highest filled and the lowest empty state are means over any states that are degenerate with them. Those within 0.3 eV can differ, since a flatter band nearby can outweigh that state.", "The rest of the states lies in shells that aren't named, such as most elements' outer s, or in no orbital, as between the atoms.", "The remaining notes are on the crystal's structure and ground state.", "In a crystal of molecules, the gap in r²SCAN+rVV10 was typically 35 to 45% narrower than by G₀W₀ in our tests."], "caution": "Some of these results are doubtful; see the notes after them.", "structure": {"cell": {"a": 7.577, "b": 9.02, "c": 10.26, "alpha": 112.48, "beta": 98.6, "gamma": 109.09}, "sites": [["C", "2i", 0.0143, 0.3146, 0.3127], ["C", "2i", 0.0479, 0.852, 0.8068], ["C", "2i", 0.0674, 0.0545, 0.187], ["C", "2i", 0.1622, 0.8684, 0.4368], ["C", "2i", 0.1923, 0.3868, 0.4236], ["C", "2i", 0.2087, 0.677, 0.2244], ["C", "2i", 0.2287, 0.4544, 0.0029], ["C", "2i", 0.2448, 0.122, 0.2985], ["C", "2i", 0.2686, 0.631, 0.0952], ["C", "2i", 0.2766, 0.4097, 0.8731], ["C", "2i", 0.3046, 0.2902, 0.4166], ["C", "2i", 0.3219, 0.9809, 0.5867], ["C", "2i", 0.3579, 0.7647, 0.0557], ["C", "2i", 0.3685, 0.5434, 0.836], ["C", "2i", 0.4092, 0.7185, 0.9248], ["H", "2i", 0.018, 0.9254, 0.0926], ["H", "2i", 0.0768, 0.6134, 0.6812], ["H", "2i", 0.0676, 0.9352, 0.4269], ["H", "2i", 0.0726, 0.7407, 0.4288], ["H", "2i", 0.129, 0.5719, 0.2492], ["H", "2i", 0.1862, 0.9092, 0.8941], ["H", "2i", 0.1607, 0.3553, 0.0371], ["H", "2i", 0.2438, 0.5187, 0.5149], ["H", "2i", 0.2479, 0.2738, 0.8026], ["H", "2i", 0.2489, 0.9944, 0.6725], ["H", "2i", 0.4106, 0.5097, 0.7356], ["H", "2i", 0.4043, 0.1127, 0.5982], ["H", "2i", 0.4425, 0.3462, 0.5039], ["H", "2i", 0.4788, 0.821, 0.8947], ["B", "2i", 0.3658, 0.0036, 0.2899], ["O", "2i", 0.387, 0.9298, 0.1376], ["O", "2i", 0.4454, 0.8957, 0.5974], ["N", "2i", 0.2405, 0.8378, 0.3118]], "relaxed_in": "r²SCAN+rVV10", "starting_structure": "a measured one from the Crystallography Open Database"}, "values": {"filled_shells": {"C 2p": {"electrons_per_atom": 2.8, "centre_eV": -4.75, "lower_mark_eV": -9.3, "upper_mark_eV": -0.9}, "H 1s": {"electrons_per_atom": 0.7, "centre_eV": -5.69, "lower_mark_eV": -10.0, "upper_mark_eV": -2.5}, "B 2p": {"electrons_per_atom": 1.4, "centre_eV": -5.53, "lower_mark_eV": -9.7, "upper_mark_eV": -1.8}, "O 2p": {"electrons_per_atom": 4.7, "centre_eV": -3.9, "lower_mark_eV": -8.9, "upper_mark_eV": -0.7}, "N 2p": {"electrons_per_atom": 3.5, "centre_eV": -5.69, "lower_mark_eV": -10.5, "upper_mark_eV": -1.2}}, "shares_within_0.3_eV_of_the_valence_band_top_percent": {"C 2p": 62, "O 2p": 28, "N 2p": 5, "H 1s": 1, "the rest": 2}, "shares_within_0.3_eV_of_the_conduction_band_bottom_percent": {"C 2p": 70, "N 2p": 21, "O 2p": 4, "H 1s": 1, "the rest": 3}, "shares_of_the_highest_filled_state_percent": {"C 2p": 58, "O 2p": 29, "N 2p": 9, "H 1s": 3, "the rest": 2}, "shares_of_the_lowest_empty_state_percent": {"C 2p": 70, "N 2p": 21, "O 2p": 4, "H 1s": 1, "the rest": 3}}, "ground_state": {"method": "r²SCAN+rVV10", "program": "our DFT code", "energy_above_hull_meV_per_atom": 200, "magnetic_order": "none"}, "notes_on_the_results": {"notes": ["What a shell has below the lowest energy that is counted, as in the 2s bands of N, O and F, is left out, so its count can be short. That limit may run through a band here, so the marks and centres of N 2p may depend on it."]}, "run_times": {"this_property": ["Our DFT code, r²SCAN+rVV10 single point with density of states (66 atoms, 48 k-points, 448-point k-mesh for the density of states): 5.3 min on 16 vCPUs (Intel Xeon)."]}}